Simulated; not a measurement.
{"formula": "Mg6Cu16Si7", "space_group": "Fm-3m", "property": "Bader charges", "method": {"name": "r²SCAN, with Bader's analysis of the density", "program": "our DFT code", "known_error": "In our tests on over 100 crystals, our DFT code's and VASP's mean charges of an element differed by 0.01 e in the median, and by about 0.3 e at most, in perchlorates, where our DFT code's match a calculation with all the electrons."}, "notes": ["Sites are numbered by element in the order of the structure's list, and are given only where an element's atoms differ by 0.05 e or more.", "A Bader charge is not an oxidation state: in a salt it's usually smaller, and in an alloy it also counts how the atoms share the space.", "Our own script averages the atoms' charges, and gives any maximum of the density on a bond between two like atoms of a non-metal or metalloid to those atoms.", "Electrons between the atoms, as in an electride, count as an atom's unless the density has a maximum there."], "values": {"mean_charges_e": {"Mg": 1.59, "Cu": -0.43, "Si": -0.38}, "charges_of_unlike_sites_e": {"Cu1": -0.22, "Cu2": -0.64, "Si1": -0.08, "Si2": -0.43}, "mean_basin_volumes_Å3": {"Mg": 6.4, "Cu": 14.8, "Si": 16.2}}, "structure": {"cell": {"a": 11.584}, "sites": [["Mg", "24e", 0.2965, 0, 0], ["Cu", "32f", 0.1201, 0.1201, 0.1201], ["Cu", "32f", 0.3319, 0.3319, 0.3319], ["Si", "4a", 0, 0, 0], ["Si", "24d", 0, 0.25, 0.25]], "relaxed_in": "r²SCAN", "starting_structure": "a measured one from the Crystallography Open Database"}, "ground_state": {"method": "r²SCAN", "program": "our DFT code", "energy_above_hull_meV_per_atom": 0, "magnetic_order": "none"}, "run_times": {"this_property": ["Our DFT code, r²SCAN single point with Bader charges (29 atoms, 6×6×6 k-mesh): 89 s on 4 vCPUs (AMD EPYC)."]}}